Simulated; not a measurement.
{"formula": "Ba3Rh4Ge4", "space_group": "I-43m", "property": "vacancy", "of": {"defect": "Ba vacancy", "charge": 0}, "method": {"name": "r²SCAN supercell, relaxed in a fixed cell", "program": "dft", "known_error": "In 25 pure metals the vacancy's energy was 0.3 eV from the measured one on average and up to 1.1 eV off; no alloy or metallic compound was checked, and of magnetic compounds only two oxides, whose O vacancies were 0.3 and 0.9 eV too high."}, "notes": ["It is in a supercell of 55 atoms that repeats every 11.1 Å.", "In the compound the chemical potential of Ba is at most its element's, and wherever it is lower, the vacancy costs less by as much."], "values": {"formation_energy_with_its_atom_put_in_its_element_eV": 2.17, "the_same_with_no_atom_moved_eV": 2.83, "element_as": "bcc Ba (space group Im-3m)", "change_of_net_moment_muB": 0.0}, "structure": {"cell": {"a": 7.877}, "sites": [["Ba", "6b", 0, 0.5, 0.5], ["Rh", "8c", 0.1302, 0.1302, 0.1302], ["Ge", "8c", 0.3145, 0.3145, 0.3145]], "relaxed_in": "r²SCAN", "starting_structure": "a calculated one from the Alexandria database"}, "ground_state": {"method": "r²SCAN", "program": "dft", "energy_above_hull_meV_per_atom": 98, "magnetic_order": "none"}, "notes_on_the_results": {"notes": ["Relaxing moves the nearest atoms: 8 Ge by between 0.22 Å inwards and 0.12 Å outwards; 4 Rh by 0.05 Å inwards on average.", "A learned potential (PET-OMat) gave DFT its first guess, and found no other low minimum by pushing the atoms around this vacancy."]}, "run_times": {"this_property": ["The learned potential PET-OMat, relaxations of a supercell with a vacancy (54 atoms, 1 defect position): 39 s on 16 vCPUs (AMD EPYC).", "r²SCAN relaxation in a fixed cell, 2 runs (16 k-points): 60 s (55 atoms, 5 steps) and 63 s (54 atoms, 4 steps) on 16 vCPUs (Intel Xeon).", "r²SCAN single point, 4 runs (54 atoms): from 37 s (16 k-points, spin-polarised) to 4.7 min (128 k-points) on 16 vCPUs, summing to 7.7 min.", "r²SCAN single point, 2 runs (11 atoms): 23 s (80 k-points) and 95 s (640 k-points) on 4 vCPUs (Intel Xeon).", "Together these used 2.9 vCPU-hours.", "Its runs, timed or not, include those on the perfect crystal, but not any shared ones behind its element's energy."]}}